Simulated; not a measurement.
{"formula": "C5H5BBrNO2", "space_group": "P2_1/c", "property": "effective masses", "method": {"name": "r²SCAN+rVV10 without spin–orbit coupling or phonons, as the bare bands' conductivity masses, averaged over each edge's carriers at 300 K", "program": "The DFT code and BoltzTraP2 26.3.1", "known_error": "We have no test on crystals of molecules, whose masses depend strongly on the functional, and whose real carriers often hop as small polarons."}, "notes": ["A carrier's mass is the harmonic mean over directions.", "The distance to the next band is the least at one k-point, among the states within 0.1 eV of the edge.", "Coordinates of k are in the reciprocal axes of the conventional cell.", "The remaining notes are on the crystal's structure and ground state.", "In a crystal of molecules, the gap in r²SCAN+rVV10 was typically 35 to 45% narrower than by G₀W₀ in our tests."], "caution": "The crystal's structure or ground state is in some doubt; see the notes after the results.", "structure": {"cell": {"a": 7.008, "b": 6.936, "c": 13.747, "beta": 98.91}, "sites": [["C", "4e", 0.1334, 0.0101, 0.3219], ["C", "4e", 0.1753, 0.5474, 0.9198], ["C", "4e", 0.2854, 0.0812, 0.484], ["C", "4e", 0.2998, 0.2085, 0.8502], ["C", "4e", 0.3498, 0.2537, 0.4498], ["H", "4e", 0.0493, 0.5805, 0.7668], ["H", "4e", 0.0922, 0.1857, 0.1649], ["H", "4e", 0.1316, 0.5727, 0.5672], ["H", "4e", 0.3212, 0.0453, 0.5616], ["H", "4e", 0.4366, 0.1468, 0.9983], ["B", "4e", 0.105, 0.7454, 0.9571], ["O", "4e", 0.0309, 0.142, 0.0984], ["O", "4e", 0.1848, 0.6959, 0.5484], ["N", "4e", 0.1932, 0.1764, 0.2873], ["Br", "4e", 0.3904, 0.5205, 0.2957]], "relaxed_in": "r²SCAN+rVV10", "starting_structure": "a measured one from the Crystallography Open Database"}, "values": {"electron_mass_mₑ": 2.5, "electron_masses_by_direction_mₑ": {"along b": 1.9, "at 20° from a": 2.1, "at 20° from the normal to the ab plane": 5.8}, "electron_density_of_states_mass_mₑ": 2.5, "effective_density_of_conduction_states_at_300_K_per_cm3": 1e+20, "conduction_bottom_at": "zone-boundary point k = (0.5, 0, 0)", "distance_to_the_next_conduction_band_eV": 0.0, "hole_mass_mₑ": 2.2, "hole_masses_by_direction_mₑ": {"along b": 0.93, "at 2° from [10−1]": 5.2, "at 27° from the normal to the bc plane": 11}, "hole_density_of_states_mass_mₑ": 3.0, "effective_density_of_valence_states_at_300_K_per_cm3": 1.3e+20, "valence_top_at": "zone-boundary point k = (0.5, 0, 0)", "distance_to_the_next_valence_band_eV": 0.0}, "ground_state": {"method": "r²SCAN+rVV10", "program": "dft", "energy_above_hull_meV_per_atom": 316, "magnetic_order": "none"}, "notes_on_the_results": {"notes": ["The remaining notes are on the crystal's structure and ground state.", "Its volume ends 7% smaller and its cell's a ends 7% shorter than in the measured structure from which it began. The calculation leaves out thermal and zero-point expansion."]}, "run_times": {"this_property": ["r²SCAN+rVV10 single point with band energies, 5 runs (60 atoms, 18 k-points): from 21 s (bands at 30 k-points) to 53 s (bands at 320 k-points) on 16 vCPUs, summing to 2.6 min.", "BoltzTraP2, band interpolation and Boltzmann transport (60 atoms, 8 bands, 423 irreducible k-points): 3 s on 4 vCPUs (AMD EPYC).", "Together these used 42 vCPU-minutes."]}}